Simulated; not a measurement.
{"formula": "Fe2Pd6Al", "space_group": "Fmmm", "property": "plasma frequency and Fermi velocity", "method": {"name": "r²SCAN", "program": "The DFT code and BoltzTraP2 26.3.1", "known_error": "In our tests on 28 metals, its plasma frequencies missed the measured ones by 13% in the median and were mostly too high, most of all in the magnets Fe and FeSn, at 1.7 and 2.6 times the measured."}, "notes": ["BoltzTraP2 interpolated the bands from 790 irreducible k-points. The sums over the Fermi surface are at 300 K, without spin–orbit coupling. The plasma frequency is Drude's, unscreened. All electrons are taken to have one mean free path λ, which isn't calculated. Correlations that make electrons heavier are left out.", "These are the figures of the magnetic order that is given, and can change much with that order.", "The remaining notes are on the crystal's structure and ground state.", "r²SCAN puts the magnetic metals Cr, Fe and Co too low in energy beside many of their compounds, so one that has been made can seem unstable, most of all where that element is among its competing phases.", "r²SCAN can give a metal moments that are too large, or that the real one lacks, and can choose the wrong order."], "values": {"plasma_frequency_eV": 5.24, "rms_fermi_velocity_1e5_m_per_s": 5.7, "resistivity_times_mean_free_path_1e-16_ohm_m2": 13.1, "lowest_plasma_frequency_eV": 5.01, "highest_plasma_frequency_eV": 5.49, "resistivity_times_mean_free_path_along_best_axis_1e-16_ohm_m2": 11.7, "resistivity_times_mean_free_path_along_worst_axis_1e-16_ohm_m2": 15.1, "spin_polarisation_of_current_percent": 66}, "structure": {"cell": {"a": 4.142, "b": 10.018, "c": 12.446}, "sites": [["Fe", "8i", 0, 0, 0.3326], ["Pd", "8h", 0, 0.3483, 0], ["Pd", "16m", 0, 0.1527, 0.166], ["Al", "4a", 0, 0, 0]], "relaxed_in": "r²SCAN", "starting_structure": "a calculated one from the Alexandria database"}, "ground_state": {"method": "r²SCAN", "program": "dft", "energy_above_hull_meV_per_atom": 20, "magnetic_order": "ferromagnetic"}, "notes_on_the_results": {"notes": ["The plasma frequency is 5.49 eV along b, 5.19 along a and 5.01 along c, with a root mean square of 5.24.", "The resistivity times λ is 11.7 × 10⁻¹⁶ Ω m² along b, 12.8 along a and 15.1 along c, with a harmonic mean of 13.1.", "The mean plasma frequency is 4.77 eV for the majority spin and 2.16 eV for the minority spin, which add in squares. In these sums the two spins have 0.13 and 0.33 states per eV and atom, with root-mean-square velocities of 9.85 and 2.78 × 10⁵ m/s. With one relaxation time, the current's spin polarisation is 66%, in favour of the majority spin."]}, "run_times": {"this_property": ["r²SCAN single point with band energies, 6 runs (9 atoms, 648 k-points, spin-polarised): from 15 s (bands at 121 k-points) to 32 s (bands at 320 k-points) on 16 vCPUs (AMD EPYC), summing to 2.6 min.", "BoltzTraP2, band interpolation and Boltzmann transport, 3 runs (9 atoms, 12 bands): from 26 s (313 irreducible k-points) to 32 s (790 irreducible k-points) on 4 vCPUs (AMD EPYC), summing to 89 s.", "Together these used 47 vCPU-minutes."]}}